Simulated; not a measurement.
{"formula": "C2H6SeSCl2", "space_group": "P2_1", "property": "large polarons", "method": {"name": "r²SCAN+rVV10, by Fröhlich's model and Feynman's solution of it, from the band masses, the Born charges and the vibrations at Γ, with the response to a field in r²SCAN", "program": "dft", "known_error": "In our tests on six simple semiconductors and halides, the electrons' coupling lay within 20% of the value that follows from measurements in five (listed by Devreese, arXiv:cond-mat/0004497) and was half of it in CuCl (whose measured phonon we took from memory), and holes, edges of d or f bands and compounds of Pb, Bi or Po weren't tested."}, "notes": ["Spin–orbit coupling is left out. Where an edge is made of the levels of Se, other than s levels, it can change that carrier's mass severalfold, and the other values change with the mass.", "Masses are in electron masses, at the polar phonons' energy from each band edge, and α is the Fröhlich coupling. The model leaves out short-range forces, which can trap a carrier whatever its α.", "Here k is in the reciprocal vectors of the cell that is given.", "The remaining notes are on the crystal's structure and ground state.", "In a crystal of molecules, the gap in r²SCAN+rVV10 was typically 35 to 45% narrower than by G₀W₀ in our tests."], "caution": "Some of these results are doubtful; see the notes after them.", "structure": {"cell": {"a": 6.348, "b": 6.729, "c": 7.856, "beta": 98.71}, "sites": [["C", "2a", 0.1358, 0, 0.3048], ["C", "2a", 0.1945, 0.7226, 0.8683], ["H", "2a", 0.0743, 0.8355, 0.8805], ["H", "2a", 0.1084, 0.8929, 0.2], ["H", "2a", 0.2039, 0.9293, 0.4251], ["H", "2a", 0.203, 0.6116, 0.9702], ["H", "2a", 0.2373, 0.1225, 0.2757], ["H", "2a", 0.3485, 0.7919, 0.8643], ["Se", "2a", 0.3326, 0.3467, 0.6511], ["S", "2a", 0.1122, 0.6097, 0.6631], ["Cl", "2a", 0.2687, 0.226, 0.9187], ["Cl", "2a", 0.3868, 0.4828, 0.3614]], "relaxed_in": "r²SCAN+rVV10", "starting_structure": "a measured one from the Crystallography Open Database"}, "values": {"electron_frohlich_coupling": null, "electron_polaron_binding_meV": null, "electron_polaron_mass_m_e": null, "hole_frohlich_coupling": 9.11, "hole_polaron_binding_meV": null, "hole_polaron_mass_m_e": null, "mean_longitudinal_polar_phonon_meV": 22}, "ground_state": {"method": "r²SCAN+rVV10", "program": "dft", "energy_above_hull_meV_per_atom": 43, "magnetic_order": "none"}, "notes_on_the_results": {"notes": ["ε∞ is 3.50 and ε₀ is 7.05, and 1/ε∞ − 1/ε₀, as a mean over directions, is 0.140. The longitudinal polar modes that screen most lie between 7 and 37 meV. One mean stands for them only roughly.", "Electrons, at a point near k = (0.28, 0.39, 0.39): the conductivity mass is 3.2, and α uses ⟨√m⟩² = 3.2. Summed over the polar modes, α is 6.55, and with a mean phonon of 21 meV the length √(ħ/2mω) is 7.4 Å. The polaron is bound by 160 meV, and its mass is 49. With the band's anisotropy, the coupling adds to the polaron's mass, to first order, as α = 7.99 would in a round band. By direction and band, the masses run from about 1.8 to 17 or more, so one mass stands for them only roughly. The polaron's binding and mass are unsure, since so strongly coupled a carrier may well trap itself and hop, which a large polaron's model doesn't describe. The conductivity mass and the polaron's mass are unsure, since they depend on how the band is interpolated and averaged between the calculated directions. None of these numbers for the electrons counts as a value, since in some directions their band turns back short of the energy at which its mass is fitted, so that the fitted masses jump from one direction to the next, and since in r²SCAN+rVV10 another valley at a point near k = (0.3, 0.01, −0.28), or a flat stretch of the band, lies within 0.05 eV of their edge, and the model leaves that out.", "Holes, at a point near k = (0, 0.19, 0): the conductivity mass is 5.7, and α uses ⟨√m⟩² = 6.0. Summed over the polar modes, α is 9.11, and with a mean phonon of 22 meV the length √(ħ/2mω) is 5.4 Å. The polaron is bound by 253 meV, and its mass is 440. The polaron's binding and mass count as no value, since so strongly coupled a carrier may well trap itself and hop, which a large polaron's model doesn't describe.", "Each band within 0.12 eV of an edge is calculated out to 0.4 Å⁻¹ from it, and interpolated smoothly between the calculated directions. The conductivity mass is from the carriers' mean squared speed in those bands, by Boltzmann's weights. Their kT is set to two fifths of the phonons' energy, so that a parabolic band's current would be carried at that energy.", "For the coupling and the range of masses, a band is taken as a parabola in each direction, which understates α and the polaron's mass where it flattens further out. Where it doesn't reach the phonons' energy, the parabola is fitted where it comes nearest to that, and is rough. In the coupling, a split-off band counts by its Boltzmann factor at 300 K, or is left out if it's over 0.04 eV away and flat in some direction. A polaron's mass is the conductivity mass times the factor that Feynman's whole solution gives for the ellipsoid that best fits its band."]}, "run_times": {"this_property": ["r²SCAN+rVV10 finite-difference Γ-point phonons with their ground state (24 atoms, 36 k-points): 5.0 min on 16 vCPUs (Intel Xeon).", "r²SCAN DFPT permittivity and Born charges with their ground state (24 atoms, 36 k-points, further k-points of its own for the field's response): 24 s on 16 vCPUs (Intel Xeon).", "r²SCAN+rVV10 single point with band energies, 4 runs (24 atoms, 36 k-points): from 5 s (bands at 10 k-points) to 21 s (bands at 196 k-points) on 16 vCPUs, summing to 54 s.", "Together these used 1.7 vCPU-hours."]}}